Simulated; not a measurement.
{"formula": "Bi4GeS7", "space_group": "Cm", "property": "electronic permittivity and Born charges", "method": {"name": "HSE06 perturbation theory, with the ions held, on the structure from r²SCAN+rVV10", "program": "dft", "known_error": "In our tests of HSE06 on 19 crystals without moments, the electronic permittivity was typically 2% from the measured one, and at worst 35% too low."}, "notes": ["Those differ slightly, which adds to the error of any difference between the runs, and can by itself fail a check.", "The indices and the reflectance, at normal incidence, hold well below the gap and above the vibrations, and the polarisability is by Clausius and Mossotti's relation. A single permittivity is a mean over directions, and the single index and the reflectance follow from the mean electronic permittivity. The principal indices are listed lowest first, and the birefringence is their spread.", "Tensors have x along a and y in the plane of a and b, and a Born tensor is that of the atom at its site's listed position, with a row for each direction of the field. An element's sites are numbered in the structure's order.", "The remaining notes are on the crystal's structure and ground state.", "The ground state's two gaps alone don't show whether spin–orbit coupling has inverted the bands.", "Without spin–orbit coupling, the gap in r²SCAN+rVV10 of a compound of Pb, Bi or Po can be far wider than the real one, as it is in PbTe and Bi₂Te₃.", "With spin–orbit coupling a gap in r²SCAN+rVV10 is usually too narrow, unless the bands are inverted, so it needn't be nearer the real one than the gap without."], "caution": "Some of these results are doubtful; see the notes after them.", "structure": {"cell": {"a": 12.954, "b": 3.948, "c": 11.982, "beta": 105.05}, "sites": [["Bi", "2a", 0, 0, 0], ["Bi", "2a", 0.1419, 0, 0.426], ["Bi", "2a", 0.3061, 0, 0.1527], ["Bi", "2a", 0.6611, 0, 0.7484], ["Ge", "2a", 0.8962, 0, 0.5712], ["S", "2a", 0.0243, 0, 0.7722], ["S", "2a", 0.2789, 0, 0.6389], ["S", "2a", 0.3456, 0, 0.9436], ["S", "2a", 0.5272, 0, 0.5316], ["S", "2a", 0.662, 0, 0.0276], ["S", "2a", 0.7525, 0, 0.3532], ["S", "2a", 0.9615, 0, 0.2131]], "relaxed_in": "r²SCAN+rVV10", "starting_structure": "a calculated one from the Alexandria database"}, "values": {"electronic_permittivity": 13.2, "refractive_index": 3.63, "principal_refractive_indices": [3.247, 3.694, 3.912], "birefringence": 0.665, "reflectance_below_the_gap": 0.323, "electronic_polarisability_Å3_per_formula_unit": 56.7, "electronic_permittivity_tensor": [[13.5, 0, -0.6], [0, 15.3, 0], [-0.6, 0, 10.7]], "born_charges_e": [{"site": "Bi1", "mean": 5.89, "tensor": [[6.42, 0, -1.94], [0, 6.7, 0], [-1.37, 0, 4.56]]}, {"site": "Bi2", "mean": 5.56, "tensor": [[5.1, 0, 0.23], [0, 6.54, 0], [0.13, 0, 5.04]]}, {"site": "Bi3", "mean": 5.84, "tensor": [[5.68, 0, -0.56], [0, 7.43, 0], [-0.17, 0, 4.41]]}, {"site": "Bi4", "mean": 5.68, "tensor": [[5.45, 0, 0.01], [0, 6.7, 0], [-0.83, 0, 4.89]]}, {"site": "Ge", "mean": 4.51, "tensor": [[5.38, 0, 1.67], [0, 5.03, 0], [1.13, 0, 3.1]]}, {"site": "S1", "mean": -3.67, "tensor": [[-3.57, 0, -0.2], [0, -3.48, 0], [0.76, 0, -3.97]]}, {"site": "S2", "mean": -4.13, "tensor": [[-4.4, 0, 0.76], [0, -4.97, 0], [0.4, 0, -3.03]]}, {"site": "S3", "mean": -3.67, "tensor": [[-3.92, 0, -0.07], [0, -4.47, 0], [-0.06, 0, -2.61]]}, {"site": "S4", "mean": -4.12, "tensor": [[-4.42, 0, 0.81], [0, -5.26, 0], [0.78, 0, -2.67]]}, {"site": "S5", "mean": -4.41, "tensor": [[-4.61, 0, -1.41], [0, -6.04, 0], [-1.04, 0, -2.57]]}, {"site": "S6", "mean": -3.82, "tensor": [[-3.3, 0, 0.41], [0, -4.91, 0], [0.85, 0, -3.26]]}, {"site": "S7", "mean": -3.66, "tensor": [[-3.81, 0, 0.28], [0, -3.28, 0], [-0.59, 0, -3.9]]}]}, "ground_state": {"method": "r²SCAN+rVV10", "program": "dft", "energy_above_hull_meV_per_atom": 49, "magnetic_order": "none"}, "notes_on_the_results": {"notes": ["The field's first k-mesh was too coarse, so HSE06's response is from a finer one.", "Where the gap without exact exchange is narrow or closed, as it is here, HSE06's electronic permittivity can be far off. In our test on PbS, as HSE06 relaxed it, it was 24% too low.", "Spin–orbit coupling more than halves the gap in r²SCAN+rVV10, so these values, which leave it out, may be far off.", "The structure's stability wasn't tested in HSE06. In r²SCAN+rVV10 a vibration at Γ is imaginary, at 48i cm⁻¹.", "The remaining notes are on the crystal's structure and ground state.", "The crystal's relaxation moved far from the starting structure.", "The crystal's strongest bonds, judged by their lengths, formed layers before its relaxation, and now form a three-dimensional network."]}, "run_times": {"this_property": ["HSE06 single point (12 atoms, 36 k-points): 20 s on 16 vCPUs (AMD EPYC).", "HSE06 DFPT permittivity and Born charges with their ground state (12 atoms, 36 k-points): 15 min on 32 vCPUs (AMD EPYC).", "r²SCAN DFPT permittivity and Born charges with their ground state (12 atoms, 36 k-points): 83 s on 16 vCPUs (AMD EPYC).", "r²SCAN DFPT permittivity and Born charges with their ground state (12 atoms, 80 k-points, 540-point k-mesh for the density and further k-points of its own for the field's response): 2.3 min on 16 vCPUs (AMD EPYC).", "HSE06 DFPT permittivity and Born charges with their ground state (12 atoms, 135 k-points, further k-points of its own for the field's response): 13 min on 32 vCPUs (AMD EPYC).", "Together these used 16 vCPU-hours."]}}